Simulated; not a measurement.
{"formula": "Cs2TcOF5", "space_group": "I4mm", "property": "refractive index and optical absorption", "method": {"name": "r²SCAN by independent particles, moved to HSE06's gap, without excitons, local fields, phonons or spin–orbit coupling", "program": "dft", "known_error": "We have no test on magnets, and in our tests on 54 other crystals with direct gaps over 1.2 eV, it missed the refractive index measured below the gap by 3% on average."}, "notes": ["The onsets share the error of HSE06's gap. In our one test on a magnet of a 4d or 5d metal HSE06's gap was about 2 eV wider than the measured one, and in 44 magnetic insulators of 3d metals it missed by 0.7 eV on average.", "Coordinates of k are in the reciprocal axes of the conventional cell.", "The remaining notes are on the crystal's structure and ground state.", "r²SCAN can choose the wrong magnetic order, or give one to a crystal that really has none."], "caution": "Some of these results are doubtful; see the notes after them.", "structure": {"cell": {"a": 6.387, "c": 9.234}, "sites": [["Cs", "4b", 0, 0.5, 0], ["Tc", "2a", 0, 0, 0.2418], ["O", "2a", 0, 0, 0.0542], ["F", "2a", 0, 0, 0.4598], ["F", "8c", 0.2139, 0.2139, 0.2574]], "relaxed_in": "r²SCAN", "starting_structure": "a calculated one from the Alexandria database"}, "values": {"refractive_index_at_long_wavelengths": 1.59, "electronic_permittivity": 2.53, "refractive_index_at_589_nm": 1.65, "refractive_index_at_589_nm_by_polarisation": {"across c": 1.63, "along c": 1.7}, "birefringence_at_long_wavelengths": 0.135, "birefringence_at_589_nm": 0.077, "abbe_number": null, "onset_of_direct_absorption_at_1_per_μm_eV": 2.17, "onset_above_band_gap_eV": 0.13, "onset_of_direct_absorption_at_10_per_μm_eV": 5.59, "direct_absorption_at_589_nm_per_μm": 0, "efficiency_of_an_ideal_solar_cell_0.5_μm_thick_by_direct_absorption_percent": 4.2}, "ground_state": {"method": "r²SCAN", "program": "dft", "energy_above_hull_meV_per_atom": 45, "magnetic_order": "ferromagnetic", "kind_of_order_is_decided_in_this_method": false}, "notes_on_the_results": {"notes": ["Every transition is moved up by 1.59 eV, which makes the least direct gap 2.14 eV, as in HSE06. The band gap in HSE06 is 2.04 eV, and without phonons nothing is absorbed between the two.", "The transition across r²SCAN's least direct gap, at the zone-boundary point k = (0.5, 0.5, 0), is forbidden or nearly so: its Kane energy 2|p|²/m is under 0.01 eV. No transition at that point up to 3.0 eV higher has a mean Kane energy of 1 eV.", "Some polarisation reaches 1 per μm at 2.16 eV, and each has done so by 5.53 eV. But they don't all reach it at once until 6.28 eV. By axis, it is first reached at 2.16 eV across c and 5.52 eV along c.", "Up to 9 eV, the mean ε₂, smoothed by 0.1 eV, has 5 peaks, of which the lowest in energy and the most prominent are 1.5 at 5.9 eV, 2.4 at 6.6 eV, 1.8 at 7.3 eV and 0.92 at 8.0 eV.", "The mean index doesn't rise from 656 nm to 486, where it is 1.62 and 1.60, so it has no Abbe number.", "Sunlight (AM1.5G) offers 13.7 mA/cm² above the band gap of 2.04 eV, of which a film 500 nm thick on a mirror, with no reflection at its front, absorbs 2.7 by direct transitions. With only the radiative loss of a perfect absorber with that gap, a film's efficiency would be 4.2%. That is as uncertain as the absorption near the edge.", "The shift exceeds the gap that it corrects, so the strength of the absorption near the edge is uncertain. Where that absorption is strong, the index is uncertain too, even at long wavelengths. In a magnet one shift for all transitions is crude, and those within an ion's own shell, which colour many such crystals, are missing. Its magnetic order, with its orbitals, has less symmetry than the given structure, and so adds to any difference between polarisations. Domains, or warmth, would average that part out.", "The order of its spins splits polarisations that the given structure makes alike, so the spread of the onsets is unsure, and the birefringence may owe something to that order.", "The remaining notes are on the crystal's structure and ground state.", "The magnetic order is undecided, since the lowest states are too close to rank with confidence.", "The gap depends on the order: in r²SCAN and on the same k-points, another state, with opposed spins and no net moment, has a gap that is 0.06 eV wider.", "A distortion to a lower symmetry strains the crystal by up to 2.9% and shifts atoms by up to 0.07 Å, which is averaged out in the structure that is given.", "Without a U, the gap in r²SCAN of a compound with moments on an open d shell can be several times too narrow."]}, "run_times": {"this_property": ["HSE06 single point (9 atoms, 4×4×4 k-mesh, spin-polarised): 22 s on 16 vCPUs (Intel Xeon).", "r²SCAN single point with independent-particle optics (9 atoms, 6×6×6 k-mesh, 80 bands, k·p interpolation between the k-points, spin-polarised): 2.6 min on 4 vCPUs (Intel Xeon).", "r²SCAN single point with independent-particle optics (9 atoms, 6×6×6 k-mesh, 1 k-point for the optics, 19 empty bands, spin-polarised): 1.8 min on 4 vCPUs (Intel Xeon).", "Together these used 24 vCPU-minutes."]}}